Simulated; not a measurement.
{"material": "amorphous In₀.₉Er₀.₁O₁.₅ on monolayer WS₂", "family": "amorphous insulators on monolayer channels", "design": {"channel": "WS2", "host": "In", "guest": "Er", "share": 0.1, "nitrogen": 0}, "what": "one periodic stack of amorphous In₀.₉Er₀.₁O₁.₅ and monolayer WS₂, with two interfaces", "formula": "Er5In45W12H8O79S24", "method": "A stack is periodic, with one perfect trigonal prismatic sheet of 12 formula units between the two faces of a film of the insulator. The film was melted and quenched alone by the learned potential PET-MAD, with every mass set to 25 u, and four hydrogens on each face, which extra anions balance (two H₂O in an oxide). Restraints kept it within 21 Å, the anions apart, and each hydrogen on an anion near its face. That potential, with D3's dispersion, laid the sheet on the film and set the stack's height. Then r²SCAN+rVV10 relaxed its atoms for up to about eight steps at Γ, and r²SCAN at one other k-point lined up the sheet and the film's middle by the potentials at their atoms. The insulator's edges are medians over 6 cells of the glass alone, which PET-MAD quenched and r²SCAN relaxed. They are from PBE0 with 1/ε∞ of exact exchange, in one snapshot of PET-MAD's zero-point and 300 K vibrations. The sheet is cut from the 2H crystal, as r²SCAN+rVV10 relaxes that. Its edges are the free sheet's in HSE06, each moved as spin–orbit coupling moves r²SCAN's. The code is our DFT code, but for the crystal, the spin–orbit shifts and the glass's ε∞, which are VASP's.", "check_against_measurements": {"summary": "This method failed its check, against 20 barriers for holes by photoemission on MoS₂ and WS₂ of one or more layers. A change of insulator was 1.31 eV off (root mean square), where 0.5 was allowed and predicting no change gives 1.28. The values were 1.0 eV off, and the worst, one each of TiO₂ and ZnO, 2.5 eV. Three changes of channel on silica were 0.95 eV off, against 0.57. Six conduction edges by internal photoemission were from 0.4 eV too low to 1.4 eV too high. These figures are from before hydrogen was tethered to the anions in the melt. The channel's gap, which the barrier for electrons subtracts, is unchecked, as are the density, the permittivity and the bonds.", "properties": {}}, "known_limit": "Where our DFT code holds a lanthanide's 4f shell in the core, it uses pslibrary's PAW files with an added f projector. That projector was set by agreement with VASP, so a repeat in VASP isn't wholly independent.", "caveats": ["The barriers rest on the dipoles of the film's faces, which the potential and the assumed amount of hydrogen set, and the standard errors leave that out. The potential feels no long-range field, and nothing keeps a film unpolarised. So a stack's barriers are for the film's middle, between faces whose own can differ by 2 eV. An insulator that is grown on a sheet may meet it quite differently, and its screening of the sheet's gap isn't included.", "A stack has a gap if r²SCAN gives it over 0.3 eV at its one k-point. The others are averaged in, and the mean is unsound if they are the majority.", "The learned potential treated Er as Y. DFT has Er with its 4f shell in the core, so the edges leave out any 4f levels.", "By our own rule, a cell is partly crystallised if its cations' strongest Bragg peak is over half a perfect crystal's. Glassy ones have 0.15 to 0.4 of it, and some lie between.", "The hybrid's gaps of these glasses can miss those of real films by about 2 eV either way. Silica's is 9.9 eV against a measured 8.9 (Afanas'ev and Stesmans, 2000).", "The quick quench leaves defects in some films, such as molecules of water, or silicon with under four anions."], "this_stack": {"electron_barrier_ev": -0.979, "hole_barrier_ev": 1.598, "r2scan_gap_at_one_k_point_ev": 1.621}, "mean_of_all_stacks": {"electron_barrier_ev": -0.679, "hole_barrier_ev": 1.299, "percent_with_a_gap": 100.0}, "partly_crystallised": false, "strongest_bragg_peak_of_the_cations": 0.402, "closest_pair_across_without_hydrogen": {"atoms": "S–O", "angstrom": 3.01}, "hydrogens_on_no_anion": 0, "oxygens_with_two_or_more_hydrogens": 0, "quench_ps": 15.3, "structure_from_learned_potential": {"lattice_angstrom": [[10.97, 0.0, 0.0], [-5.485, 9.5, 0.0], [0.0, 0.0, 25.036]], "sites_fractional": [["W", 0.1799, 0.6779, 0.0586], ["S", 0.8461, 0.3435, 0.996], ["S", 0.8472, 0.3453, 0.1212], ["W", 0.3461, 0.0117, 0.0586], ["S", 0.0126, 0.6775, 0.996], ["S", 0.0125, 0.6773, 0.1205], ["W", 0.1794, 0.1778, 0.0583], ["S", 0.8459, 0.8446, 0.9959], ["S", 0.844, 0.8436, 0.1195], ["W", 0.3462, 0.5116, 0.0584], ["S", 0.0129, 0.1778, 0.9958], ["S", 0.0136, 0.1785, 0.1208], ["W", 0.5145, 0.8452, 0.0596], ["S", 0.18, 0.5123, 0.9959], ["S", 0.1801, 0.5121, 0.1211], ["W", 0.5128, 0.3444, 0.0582], ["S", 0.1797, 0.0105, 0.9958], ["S", 0.1786, 0.0109, 0.1207], ["W", 0.6783, 0.6765, 0.0579], ["S", 0.3465, 0.3447, 0.9959], ["S", 0.3463, 0.3448, 0.1208], ["W", 0.8468, 0.0123, 0.0587], ["S", 0.5126, 0.6795, 0.9961], ["S", 0.5131, 0.6772, 0.1211], ["W", 0.6809, 0.1781, 0.0591], ["S", 0.3498, 0.8465, 0.9978], ["S", 0.3453, 0.8455, 0.121], ["W", 0.8457, 0.5103, 0.0582], ["S", 0.5137, 0.1771, 0.9962], ["S", 0.5131, 0.1784, 0.1208], ["W", 0.0124, 0.8441, 0.058], ["S", 0.6791, 0.5101, 0.9955], ["S", 0.6791, 0.5105, 0.1204], ["W", 0.0134, 0.345, 0.0584], ["S", 0.6807, 0.0117, 0.9974], ["S", 0.6803, 0.0121, 0.122], ["O", 0.0003, 0.6445, 0.7295], ["O", 0.8495, 0.7706, 0.3238], ["O", 0.1272, 0.2833, 0.6709], ["O", 0.0464, 0.6233, 0.5915], ["O", 0.4006, 0.9506, 0.3091], ["O", 0.3943, 0.0899, 0.532], ["O", 0.7491, 0.1273, 0.3341], ["Er", 0.8201, 0.5466, 0.4532], ["In", 0.5909, 0.2596, 0.5176], ["O", 0.4398, 0.4754, 0.6957], ["In", 0.0896, 0.4214, 0.6221], ["In", 0.057, 0.7128, 0.8394], ["O", 0.5546, 0.5692, 0.3729], ["O", 0.2898, 0.2772, 0.344], ["In", 0.8961, 0.6374, 0.2744], ["O", 0.3534, 0.1827, 0.6542], ["In", 0.6318, 0.6824, 0.3009], ["In", 0.2043, 0.6725, 0.5189], ["O", 0.1291, 0.4964, 0.2767], ["In", 0.5536, 0.9263, 0.513], ["In", 0.4819, 0.3933, 0.6303], ["O", 0.3972, 0.8457, 0.5775], ["O", 0.6009, 0.3517, 0.443], ["In", 0.671, 0.2395, 0.3832], ["O", 0.2559, 0.546, 0.5669], ["O", 0.136, 0.9345, 0.8317], ["In", 0.3999, 0.6842, 0.6252], ["O", 0.6836, 0.5366, 0.2524], ["In", 0.2377, 0.3841, 0.5111], ["O", 0.0855, 0.1082, 0.7553], ["O", 0.403, 0.2128, 0.2419], ["O", 0.8695, 0.3274, 0.6309], ["In", 0.8651, 0.9394, 0.494], ["In", 0.7878, 0.5739, 0.7441], ["O", 0.3185, 0.9185, 0.6961], ["O", 0.5698, 0.9743, 0.8968], ["In", 0.6293, 0.3269, 0.2622], ["O", 0.9778, 0.8237, 0.222], ["O", 0.8136, 0.7148, 0.5019], ["O", 0.9947, 0.6541, 0.4052], ["In", 0.7423, 0.2748, 0.7], ["In", 0.5202, 0.6312, 0.7574], ["O", 0.8343, 0.4328, 0.5218], ["O", 0.2655, 0.9918, 0.3986], ["O", 0.153, 0.9195, 0.6197], ["In", 0.1244, 0.7445, 0.6651], ["O", 0.01, 0.2588, 0.5575], ["O", 0.8486, 0.7039, 0.618], ["In", 0.387, 0.026, 0.6171], ["In", 0.3987, 0.8664, 0.8498], ["O", 0.6923, 0.4299, 0.6713], ["In", 0.6071, 0.612, 0.5281], ["O", 0.53, 0.2641, 0.3387], ["O", 0.5373, 0.8133, 0.8002], ["In", 0.3781, 0.888, 0.3935], ["O", 0.3521, 0.2124, 0.7835], ["Er", 0.1433, 0.1295, 0.6148], ["O", 0.8484, 0.6514, 0.8285], ["O", 0.096, 0.7317, 0.3069], ["O", 0.6816, 0.2577, 0.872], ["In", 0.7858, 0.1124, 0.6002], ["O", 0.4425, 0.5223, 0.4731], ["O", 0.7354, 0.367, 0.7724], ["O", 0.8579, 0.3694, 0.4193], ["O", 0.0516, 0.0068, 0.5377], ["O", 0.5723, 0.0465, 0.4262], ["O", 0.6554, 0.8366, 0.4576], ["O", 0.6126, 0.4309, 0.5622], ["O", 0.0286, 0.5092, 0.8385], ["O", 0.8804, 0.02, 0.6506], ["O", 0.2135, 0.6042, 0.6727], ["O", 0.4196, 0.5322, 0.2602], ["In", 0.3219, 0.1003, 0.317], ["O", 0.72, 0.917, 0.5594], ["In", 0.9019, 0.2786, 0.2774], ["O", 0.9009, 0.142, 0.8414], ["O", 0.1007, 0.0221, 0.3202], ["O", 0.0531, 0.3057, 0.3522], ["O", 0.1324, 0.8079, 0.4982], ["In", 0.7332, 0.7938, 0.65], ["In", 0.2125, 0.3628, 0.2874], ["O", 0.246, 0.7761, 0.7905], ["In", 0.2688, 0.9985, 0.765], ["O", 0.8335, 0.8634, 0.86], ["O", 0.0224, 0.1903, 0.2503], ["In", 0.2147, 0.0293, 0.4805], ["In", 0.2741, 0.3163, 0.7377], ["In", 0.041, 0.841, 0.3704], ["O", 0.3061, 0.4964, 0.7807], ["In", 0.0882, 0.1606, 0.3919], ["Er", 0.0583, 0.5088, 0.3725], ["In", 0.4688, 0.6759, 0.4134], ["O", 0.5795, 0.4924, 0.8066], ["O", 0.4699, 0.05, 0.7974], ["In", 0.8198, 0.4947, 0.6021], ["O", 0.3825, 0.7783, 0.4653], ["Er", 0.524, 0.9442, 0.7282], ["O", 0.2933, 0.673, 0.3664], ["In", 0.0033, 0.797, 0.5607], ["O", 0.7312, 0.7225, 0.7288], ["O", 0.1249, 0.4734, 0.4678], ["O", 0.8455, 0.4283, 0.3041], ["In", 0.9142, 0.3013, 0.4908], ["In", 0.9371, 0.9674, 0.2653], ["In", 0.2674, 0.7174, 0.2833], ["In", 0.8657, 0.31, 0.8217], ["O", 0.5781, 0.8301, 0.3474], ["In", 0.015, 0.0297, 0.8316], ["In", 0.5464, 0.2743, 0.8143], ["In", 0.709, 0.9485, 0.8514], ["In", 0.4414, 0.3687, 0.4045], ["O", 0.6005, 0.0916, 0.6491], ["Er", 0.1488, 0.5513, 0.7611], ["O", 0.6961, 0.145, 0.5277], ["O", 0.8995, 0.1225, 0.4464], ["In", 0.7256, 0.9922, 0.3968], ["O", 0.7219, 0.8798, 0.2532], ["O", 0.3043, 0.313, 0.5735], ["O", 0.5533, 0.6312, 0.6031], ["O", 0.0101, 0.9599, 0.4291], ["O", 0.433, 0.7997, 0.2301], ["In", 0.9391, 0.1483, 0.7204], ["In", 0.6008, 0.9771, 0.2747], ["O", 0.5439, 0.7851, 0.6855], ["O", 0.6937, 0.1838, 0.2372], ["O", 0.7369, 0.1004, 0.7452], ["O", 0.9655, 0.3453, 0.7424], ["O", 0.2143, 0.7602, 0.9004], ["O", 0.2496, 0.2373, 0.4529], ["H", 0.4549, 0.7286, 0.2183], ["H", 0.9264, 0.8027, 0.1888], ["H", 0.3782, 0.1618, 0.2085], ["H", 0.4588, 0.4884, 0.2376], ["H", 0.6553, 0.5488, 0.8316], ["H", 0.199, 0.6709, 0.9122], ["H", 0.8356, 0.7342, 0.8385], ["H", 0.637, 0.1599, 0.8855]]}, "structure_after_r2scan": {"lattice_angstrom": [[10.97, 0.0, 0.0], [-5.485, 9.5, 0.0], [0.0, 0.0, 25.036]], "sites_fractional": [["W", 0.2396, 0.7689, 0.0587], ["S", 0.9053, 0.4343, 0.996], ["S", 0.9058, 0.4346, 0.1218], ["W", 0.4061, 0.1015, 0.0589], ["S", 0.0718, 0.7679, 0.9962], ["S", 0.0735, 0.7678, 0.1214], ["W", 0.239, 0.2685, 0.0586], ["S", 0.9061, 0.9354, 0.9958], ["S", 0.9057, 0.9365, 0.1209], ["W", 0.4064, 0.6017, 0.0586], ["S", 0.0726, 0.2686, 0.9957], ["S", 0.0728, 0.2688, 0.1214], ["W", 0.5729, 0.9354, 0.0587], ["S", 0.2392, 0.6014, 0.9963], ["S", 0.2392, 0.6016, 0.1212], ["W", 0.5723, 0.4346, 0.0586], ["S", 0.239, 0.101, 0.9961], ["S", 0.2381, 0.101, 0.1211], ["W", 0.7391, 0.7685, 0.0583], ["S", 0.406, 0.4346, 0.9959], ["S", 0.4058, 0.4348, 0.1214], ["W", 0.906, 0.1025, 0.0585], ["S", 0.5726, 0.769, 0.9957], ["S", 0.5729, 0.7682, 0.1212], ["W", 0.7393, 0.2678, 0.059], ["S", 0.4065, 0.9356, 0.9962], ["S", 0.4064, 0.9354, 0.1217], ["W", 0.9061, 0.6014, 0.0587], ["S", 0.5725, 0.2678, 0.9962], ["S", 0.5731, 0.2688, 0.1217], ["W", 0.0718, 0.934, 0.0588], ["S", 0.7393, 0.6014, 0.9957], ["S", 0.7388, 0.6014, 0.1208], ["W", 0.0722, 0.4346, 0.0587], ["S", 0.7393, 0.1019, 0.9958], ["S", 0.7398, 0.1014, 0.1216], ["O", 0.997, 0.6323, 0.734], ["O", 0.8194, 0.7389, 0.3273], ["O", 0.1121, 0.2643, 0.6701], ["O", 0.0313, 0.5972, 0.5941], ["O", 0.3768, 0.9236, 0.3102], ["O", 0.3784, 0.0589, 0.5319], ["O", 0.7285, 0.0976, 0.3344], ["Er", 0.8117, 0.5191, 0.4559], ["In", 0.5759, 0.2281, 0.5154], ["O", 0.4225, 0.4681, 0.6892], ["In", 0.0688, 0.398, 0.6232], ["In", 0.0683, 0.7049, 0.826], ["O", 0.52, 0.5379, 0.3721], ["O", 0.2661, 0.2468, 0.3459], ["In", 0.8651, 0.6056, 0.2782], ["O", 0.3271, 0.1543, 0.6664], ["In", 0.603, 0.653, 0.3022], ["In", 0.1929, 0.6466, 0.5219], ["O", 0.0956, 0.464, 0.2829], ["In", 0.5367, 0.8932, 0.5175], ["In", 0.4659, 0.3641, 0.6313], ["O", 0.3758, 0.8087, 0.5785], ["O", 0.5916, 0.3368, 0.4437], ["In", 0.6595, 0.2227, 0.3811], ["O", 0.239, 0.5126, 0.5681], ["O", 0.1461, 0.9211, 0.8141], ["In", 0.3848, 0.6446, 0.6277], ["O", 0.6541, 0.5064, 0.2538], ["In", 0.2197, 0.3489, 0.5147], ["O", 0.0853, 0.0841, 0.7456], ["O", 0.3742, 0.1796, 0.2437], ["O", 0.8492, 0.3024, 0.6304], ["In", 0.8468, 0.908, 0.4958], ["In", 0.7814, 0.5594, 0.7456], ["O", 0.31, 0.8944, 0.6925], ["O", 0.5794, 0.9719, 0.8907], ["In", 0.5983, 0.2967, 0.263], ["O", 0.9255, 0.7835, 0.2215], ["O", 0.7975, 0.683, 0.5015], ["O", 0.9746, 0.6196, 0.4024], ["In", 0.7217, 0.2505, 0.6997], ["In", 0.5154, 0.6177, 0.7557], ["O", 0.8235, 0.4064, 0.5232], ["O", 0.2431, 0.9616, 0.3997], ["O", 0.1373, 0.8975, 0.6214], ["In", 0.1155, 0.7211, 0.667], ["O", 0.9962, 0.2298, 0.559], ["O", 0.8309, 0.6759, 0.6173], ["In", 0.369, 0.9979, 0.6156], ["In", 0.4025, 0.868, 0.8445], ["O", 0.6716, 0.4056, 0.6715], ["In", 0.5901, 0.5755, 0.5263], ["O", 0.5034, 0.2334, 0.3408], ["O", 0.5454, 0.8044, 0.7974], ["In", 0.3643, 0.8657, 0.3944], ["O", 0.3484, 0.217, 0.7866], ["Er", 0.1172, 0.0993, 0.6186], ["O", 0.8547, 0.6413, 0.8285], ["O", 0.0715, 0.7171, 0.3026], ["O", 0.6802, 0.2434, 0.8702], ["In", 0.7688, 0.0867, 0.6027], ["O", 0.4203, 0.4902, 0.4743], ["O", 0.7273, 0.3526, 0.7714], ["O", 0.842, 0.3396, 0.4221], ["O", 0.0341, 0.9789, 0.54], ["O", 0.5557, 0.0305, 0.4264], ["O", 0.6363, 0.8086, 0.4605], ["O", 0.5928, 0.3943, 0.5624], ["O", 0.0314, 0.497, 0.8366], ["O", 0.8732, 0.0013, 0.6512], ["O", 0.199, 0.5785, 0.6735], ["O", 0.3875, 0.5035, 0.2617], ["In", 0.2949, 0.0691, 0.3188], ["O", 0.7071, 0.89, 0.5631], ["In", 0.876, 0.2525, 0.2792], ["O", 0.9048, 0.1264, 0.8231], ["O", 0.0726, 0.9925, 0.3219], ["O", 0.0323, 0.274, 0.3563], ["O", 0.1135, 0.7759, 0.4993], ["In", 0.721, 0.7746, 0.6468], ["In", 0.1848, 0.3315, 0.2903], ["O", 0.2653, 0.7466, 0.785], ["In", 0.2758, 0.0235, 0.7473], ["O", 0.8473, 0.8624, 0.8625], ["O", 0.9948, 0.1616, 0.2517], ["In", 0.1949, 0.9981, 0.4819], ["In", 0.2657, 0.3041, 0.7336], ["In", 0.0176, 0.8098, 0.3712], ["O", 0.3042, 0.4788, 0.7801], ["In", 0.0674, 0.1283, 0.3947], ["Er", 0.0444, 0.4731, 0.3793], ["In", 0.4449, 0.6472, 0.4161], ["O", 0.5813, 0.4861, 0.8059], ["O", 0.4622, 0.0448, 0.7891], ["In", 0.801, 0.4676, 0.6023], ["O", 0.3666, 0.7553, 0.4667], ["Er", 0.5061, 0.9162, 0.7273], ["O", 0.2678, 0.6459, 0.3686], ["In", 0.9892, 0.7702, 0.5624], ["O", 0.7245, 0.7049, 0.7259], ["O", 0.11, 0.4452, 0.4686], ["O", 0.8085, 0.393, 0.3086], ["In", 0.8987, 0.271, 0.4929], ["In", 0.9075, 0.9379, 0.2675], ["In", 0.2368, 0.6874, 0.2862], ["In", 0.8632, 0.3026, 0.8196], ["O", 0.5504, 0.8051, 0.3515], ["In", 0.0209, 0.0083, 0.823], ["In", 0.5409, 0.2631, 0.815], ["In", 0.7161, 0.9382, 0.8465], ["In", 0.4226, 0.3391, 0.4052], ["O", 0.5798, 0.0693, 0.6461], ["Er", 0.1474, 0.5273, 0.7605], ["O", 0.6798, 0.1139, 0.5284], ["O", 0.8804, 0.0911, 0.4485], ["In", 0.7028, 0.9676, 0.3997], ["O", 0.6915, 0.8493, 0.2561], ["O", 0.2869, 0.2719, 0.5767], ["O", 0.5422, 0.6053, 0.6002], ["O", 0.9912, 0.9278, 0.4315], ["O", 0.4013, 0.7672, 0.2318], ["In", 0.9275, 0.1301, 0.7233], ["In", 0.5728, 0.9487, 0.2761], ["O", 0.5362, 0.7678, 0.6829], ["O", 0.6663, 0.1561, 0.2386], ["O", 0.7192, 0.0769, 0.7375], ["O", 0.9533, 0.33, 0.7397], ["O", 0.2179, 0.7763, 0.8935], ["O", 0.2326, 0.2058, 0.4551], ["H", 0.4226, 0.6935, 0.2234], ["H", 0.8555, 0.7516, 0.1935], ["H", 0.3459, 0.1274, 0.2106], ["H", 0.4242, 0.4637, 0.2361], ["H", 0.6533, 0.544, 0.8318], ["H", 0.2058, 0.6907, 0.9096], ["H", 0.8431, 0.7218, 0.8409], ["H", 0.638, 0.1424, 0.882]]}, "definitions": "The barrier for holes is the channel's valence edge less the insulator's, and that for electrons is the insulator's conduction edge less the channel's. By our own rule, the glass's valence edge passes over one filled level for every 20 anions, which in oxides usually puts it 0.2 to 0.7 eV under the highest, and with nitrogen can put it further. Its conduction edge passes over up to as many empty levels that are spread over fewer than ten atoms.", "run_times": ["r²SCAN and HSE06 on the channel in our DFT code, 2 runs (3 to 12 atoms): 22 to 28 s each on 16 vCPUs (AMD EPYC, Intel Xeon).", "melt, quench and vibrations of the glass with PET-MAD, 6 runs (115 atoms): 1,859 to 2,438 s each on 4 vCPUs (AMD EPYC).", "r²SCAN relaxation of the glass in our DFT code, 6 runs (115 atoms): 182 to 419 s each on 16 vCPUs (AMD EPYC).", "levels of the glass in our DFT code, once with HSE06 and twice with dielectric-dependent PBE0, 6 runs (115 atoms): 327 to 996 s each on 16 vCPUs (AMD EPYC, Intel Xeon).", "melt and quench of the film with PET-MAD, 16 runs (137 atoms): 881 to 2,602 s each on 4 vCPUs (AMD EPYC, Intel Xeon).", "relaxation of the sheet on the film with PET-MAD and D3, 16 runs (173 atoms): 223 to 581 s each on 4 vCPUs (AMD EPYC, Intel Xeon).", "r²SCAN+rVV10 relaxation of the stack in our DFT code, 16 runs (173 atoms): 62 to 186 s each on 16 vCPUs (AMD EPYC, Intel Xeon)."]}